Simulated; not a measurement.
{"guest": "Ti", "face": "Ti₅Si₃(0001)", "about": "Ti in place of Si, from the face inwards. That bears on whether it gathers at the face of a growing film of Ti5Si3, or is buried in it. The face was cut from the crystal with a = 7.44, c = 5.10 Å, with Si and Ti outermost. In r²SCAN+rVV10 a thinner clean slab has a lower magnetic state, which isn't used.", "method": "Plane-wave PAW DFT in VASP 6.6.1, with its usual datasets at 450 eV. rev-vdW-DF2 made the structures, from the proposals of the learned potential PET-MAD. RPBE, BEEF-vdW and r²SCAN+rVV10 are single points on those, with all lengths scaled to each one's own lattice. The face is an ideal one, in a small cell with no other defect, and energies are electronic unless they say otherwise. The slab is Ti28Si18, 12.8 Å thick with its lowest 16 atoms held, in a cell of 0.48 nm² by 26.3 Å. Its k-mesh is 3×3 for structures and 5×5 for energies, which are extrapolated from a Gaussian smearing of 0.2 eV, and have a dipole correction. The slab's runs have no spin, and each state was tested for a magnet from one start in rev-vdW-DF2. Against rev-vdW-DF2's, lengths are +1.1% in RPBE, +0.2% in BEEF-vdW, +0.0% in r²SCAN+rVV10. The guest is counted from solid Ti, and the atom that it replaces from solid Si, which needn't be in equilibrium with this compound.", "search": "One Si atom was replaced in each of 3 of its planes. At each site, PET-MAD relaxed 32 starts up to 1.5 Å off the site, and DFT the lowest one or two that stayed within 2.4 Å of it and left the other atoms on theirs. Any structure in which whole planes of the film had slid was set aside, even if lower, since these values are for the unfaulted film. The guest may be lower between the atoms, on top of the face, or where a neighbour has filled the site, none of which is sought here, and nor is any barrier.", "known_errors": ["Our check against measurements, mostly quoted ones, had only lone atoms in pure metals, with no halogen and only two on a lattice site. It added the interstitials' zero-point energies. For the deepest H's energy against the enthalpy of solution in the bulk, in 14 cases (H), rev-vdW-DF2 was off by a mean 0.11 eV (24% of their mean size), and by 21% in the changes between them, which met our mark. The first figure is 42% in RPBE, 52% in BEEF-vdW and 23% in r²SCAN+rVV10. For the face's state against the deepest, beside the enthalpy of segregation, in 15 cases (C, S, Si and H), rev-vdW-DF2 was off by a mean 0.29 eV (23% of their mean size), and by 56% in the changes between them, which missed our mark. The first figure is 25% in RPBE, 25% in BEEF-vdW and 30% in r²SCAN+rVV10. Those on a lattice site were off by 0.70 eV (50%) and 0.75 eV (79%), against measurements that we had marked beforehand as weak.", "In random samples, the differences between a case's states and tops moved by a mean 0.01 eV (1% of their mean size) and at most 0.10 eV, in 174 cases, with two more k-points each way in rev-vdW-DF2. Lone atoms' formation energies then moved by a mean 0.01 eV (1% of their mean size) and at most 0.14 eV, in 171 cases. The Bader charges' grid wasn't tested.", "Our DFT code, a second code with its own datasets, differed on the energies between states and tops by a mean 0.02 eV (1% of their mean size) and at most 0.14 eV, in 122 cases, and in r²SCAN+rVV10 by a mean 0.02 eV (1% of their mean size) and at most 0.15 eV, in 122 cases. It didn't repeat the formation energies.", "On lattice sites, a larger slab moved those differences in rev-vdW-DF2 by a mean 0.11 eV (13% of their mean size) and at most 0.53 eV, in 18 cases, and the formation energies by a mean 0.09 eV (5% of their mean size) and at most 0.59 eV, in 20 cases.", "Between the atoms, a larger slab moved those differences in rev-vdW-DF2 by a mean 0.08 eV (4% of their mean size) and at most 0.37 eV, in 9 cases, and the formation energies by a mean 0.05 eV (4% of their mean size) and at most 0.20 eV, in 9 cases.", "With three times the starts, on the same potential, 1 of 119 states and 1 of 15 tops were new or over 0.05 eV lower."], "sites": [{"site_under_the_outermost_atoms_Å": 0.0, "the_guest_lies": "in the site", "formation_energy_eV": {"rev-vdW-DF2": 2.53, "RPBE": 2.62, "BEEF-vdW": 2.56, "r²SCAN+rVV10": 2.89, "range": "0.36 eV, 14% of their mean size", "signs": "agree"}, "energy_over_that_at_5.1_Å_eV": {"rev-vdW-DF2": -0.48, "RPBE": -0.38, "BEEF-vdW": -0.47, "r²SCAN+rVV10": -0.34, "range": "0.14 eV, 34% of their mean size", "signs": "agree"}, "in_rev-vdW-DF2": {"move_off_the_site_Å": 0.26, "height_over_the_clean_face's_outermost_atoms_Å": 0.07, "nearest_neighbours_Å": {"Ti": [2.56, 2.56, 2.68, 2.69, 2.89, 2.9], "Si": [2.85]}, "bader_charge_e": -0.16, "largest_move_of_a_film_atom_Å": 0.44, "it_and_its_neighbours_Å": "Ti 0.00 0.00 0.07; Ti 2.19 0.54 -1.15; Ti -1.57 -1.62 -1.15; Ti 0.29 2.65 -0.22; Ti -2.44 1.08 -0.22; Si 0.67 -1.17 -2.44; Ti 1.43 -2.48 -0.32; Ti -0.66 1.13 -2.52"}}, {"site_under_the_outermost_atoms_Å": 2.6, "the_guest_lies": "in the site", "formation_energy_eV": {"rev-vdW-DF2": 2.68, "RPBE": 2.69, "BEEF-vdW": 2.71, "r²SCAN+rVV10": 2.91, "range": "0.23 eV, 8% of their mean size", "signs": "agree"}, "energy_over_that_at_5.1_Å_eV": {"rev-vdW-DF2": -0.32, "RPBE": -0.31, "BEEF-vdW": -0.32, "r²SCAN+rVV10": -0.33, "range": "0.02 eV, 6% of their mean size", "signs": "agree"}, "in_rev-vdW-DF2": {"move_off_the_site_Å": 0.18, "height_over_the_clean_face's_outermost_atoms_Å": -2.53, "nearest_neighbours_Å": {"Ti": [2.62, 2.62, 2.68, 2.69, 2.69, 2.7, 2.71, 2.71, 2.93], "Si": [2.74, 2.84]}, "bader_charge_e": -0.15, "largest_move_of_a_film_atom_Å": 0.21, "it_and_its_neighbours_Å": "Ti 0.00 0.00 -2.53; Ti 0.60 2.18 -3.85; Ti 0.61 -2.18 -3.85; Ti -1.30 0.00 -0.18; Ti -2.19 1.55 -2.58; Ti -2.19 -1.55 -2.58; Ti 2.70 0.00 -2.58; Ti 0.60 -2.23 -1.11; Ti 0.60 2.23 -1.11; Si 1.39 0.00 -0.17; Si 1.38 0.00 -5.01; Ti -1.31 0.00 -5.15"}}, {"site_under_the_outermost_atoms_Å": 5.1, "the_guest_lies": "in the site", "formation_energy_eV": {"rev-vdW-DF2": 3.0, "RPBE": 3.0, "BEEF-vdW": 3.03, "r²SCAN+rVV10": 3.23, "range": "0.23 eV, 8% of their mean size", "signs": "agree"}, "in_rev-vdW-DF2": {"move_off_the_site_Å": 0.14, "height_over_the_clean_face's_outermost_atoms_Å": -5.09, "nearest_neighbours_Å": {"Ti": [2.62, 2.62, 2.64, 2.64, 2.64, 2.64, 2.71, 2.86, 2.9], "Si": [2.8, 2.86]}, "bader_charge_e": -0.25, "largest_move_of_a_film_atom_Å": 0.18, "it_and_its_neighbours_Å": "Ti 0.00 0.00 -5.09; Ti -1.56 -1.68 -3.82; Ti 2.24 0.51 -3.82; Ti -1.56 -1.67 -6.41; Ti 2.23 0.51 -6.41; Ti -2.42 1.07 -5.11; Ti 0.29 2.63 -5.11; Ti 1.36 -2.35 -5.11; Si 0.71 -1.22 -2.68; Ti -0.64 1.10 -2.53; Si 0.71 -1.24 -7.57; Ti -0.63 1.10 -7.70"}}], "run_times": ["rev-vdW-DF2 single points on a crystal at several volumes in VASP, 3 runs (2 to 16 atoms): 395 to 1,258 s each on 16 vCPUs (AMD EPYC, Intel Xeon).", "RPBE single points on a crystal at several volumes in VASP, 3 runs (2 to 16 atoms): 23 to 595 s each on 16 vCPUs (AMD EPYC).", "BEEF-vdW single points on a crystal at several volumes in VASP, 3 runs (2 to 16 atoms): 395 to 1,285 s each on 16 vCPUs (AMD EPYC, Intel Xeon).", "r²SCAN+rVV10 single points on a crystal at several volumes in VASP, 3 runs (2 to 16 atoms): 160 to 1,272 s each on 16 vCPUs (AMD EPYC, Intel Xeon).", "a search with the learned potential PET-MAD, 4 runs (46 atoms): 36 to 61 s each on 16 vCPUs (AMD EPYC).", "rev-vdW-DF2 relaxation of a slab in VASP, with the learned potential PET-MAD choosing the steps, 5 runs (46 atoms): 815 to 1,475 s each on 16 vCPUs (AMD EPYC).", "rev-vdW-DF2 single point on a slab in VASP, with Bader's charges by critic2, 4 runs (46 atoms): 623 to 1,152 s each on 16 vCPUs (AMD EPYC, Intel Xeon).", "RPBE, BEEF-vdW and r²SCAN+rVV10 single points on a slab in VASP, 4 runs (46 atoms): 2,888 to 5,027 s each on 16 vCPUs (AMD EPYC).", "rev-vdW-DF2 test for spin in VASP, 4 runs (46 atoms): 1,344 to 6,282 s each on 16 vCPUs (AMD EPYC, Intel Xeon)."]}